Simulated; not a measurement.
{"material": "amorphous SiO₂/largely crystalline HfO₂ with an oxide layer of 75% Sn and 25% C", "family": "dipole layers between amorphous silica and largely crystalline hafnia", "design": {"dopant": "C", "codopant": "Sn", "share": 75}, "added_cations_1e14_per_cm2": {"C": 1.81, "Sn": 5.44}, "method": "Learned potentials made this structure. NEP89 quenched the two films, and PET-MAD relaxed them, and then, with every mass set to 25 u, melted the middle of the stack at 5000 K, held it at 3200 K for 4.5 ps, cooled it to 1400 K in 9 ps and then to 100 K, and relaxed it. r²SCAN at 500 eV (PAW, Γ point, dipole correction) then relaxed it for up to 12 steps, towards 0.12 eV/Å. Atoms tagged 0 stayed where the potentials put them, and those tagged 2 moved as one body. The undoped stacks' and crystalline oxides' values were calculated beforehand in the DFT code, with the same PAW files. A threshold shift is the vacuum step of a blank, which is the same stack with a layer of HfO₂, less this stack's. In trials with C alone, no chain of bonds joined the silica to the hafnia in 12 of 16 cells. The shift of such a cell is that of two separate faces with the oxide between them, and not of a bonded gate stack. About half of the carbon was free CO₂.", "check_against_measurements": "This method missed its check: for six elements, differences between mean shifts were 0.32 V off, where 0.25 was allowed and predicting no change gives 0.44. That supports a large change's direction, and not its size. The other quantities are unchecked. No measured shift was compared for C. No measured shift was compared for Sn.", "limits": "There is no silicon channel, gate metal or fixed charge, and the layer was put at the interface by hand. The potentials have no explicit long-range electrostatics. PET-MAD's energies favour large dipoles more than r²SCAN's do, so it probably exaggerates differences between layers. The slab's free faces can set its gap. The melt's height is fixed by an assumed volume for each oxide, which the added thickness mostly repeats.", "note": "This is one small glass. Its step scatters from glass to glass by 0.6 to 1.2 V, depending on the layer, so only the mean of many is a prediction. A state's shares are as the DFT code divides it among the atoms, and another division would give other shares.", "zero_of_the_shifts": "The blank only adds HfO₂ to HfO₂, which should shift nothing, yet its vacuum step lies 0.26 ± 0.05 V from that of the stack with no layer, for an unknown cause. So the zero of these shifts is unsure by about that much, and those from the blank were mostly more negative than the measured ones. This layer's mean shift is negative from the blank and positive from the stack with no layer, so the calculation doesn't show which way it moves a threshold.", "threshold_shift_of_all_cells_V": {"mean": -0.036, "standard_error": 0.083, "cells": 109, "mean_from_the_stack_with_no_layer": 0.243}, "r2SCAN": {"vacuum_step_hafnia_less_silica_eV": -0.866, "slab_gap_eV": 2.742, "highest_filled_state_shares": {"Si": 0.0, "O": 0.94, "Hf": 0.04, "Sn": 0.01, "C": 0.0}, "lowest_empty_state_shares": {"Si": 0.01, "O": 0.6, "Hf": 0.03, "Sn": 0.34, "C": 0.02}, "threshold_shift_V": -0.527, "largest_force_left_eV_per_angstrom": 0.106, "dopants": {"C": {"effective_coordination_number": 2.49, "oxygen_bond_angstrom": 1.223, "share_of_its_oxygens_on_Si": 0.2, "share_of_its_oxygens_on_Hf": 0.0}, "Sn": {"effective_coordination_number": 4.74, "oxygen_bond_angstrom": 2.018, "share_of_its_oxygens_on_Si": 0.04, "share_of_its_oxygens_on_Hf": 0.61}}, "Si_O_Si_bridges": 47, "oxygens_on_one_Si": 2, "O_O_bonds": 0}, "structure_from_the_learned_potentials": {"cell_angstrom": [10.5, 10.5, 30.0], "elements": "Si O O O O O O O O O Si Si O Si O O O O O Si O O Si Si Si O O Si O O O O O Si Si Si Si O O O Si O Si O O Si O Si O O O O O O O Si Si O O Si O Si Si O O Si O O O O O Si Hf Hf O Hf Hf O O O Hf O Hf O O O O O O O O O O O Hf Hf O O O O O O O O O O O Hf O O O Hf O Hf Hf O Hf O O Hf O Hf Hf O O Hf O O Hf O O Hf Hf O Hf O O O Hf O Hf O O Hf Sn O O O O Sn O O O O Sn O O O Sn O O O Sn Sn C C O O", "tags": "010010000000111110100001100110100011110101010110101010110010011000011110111212122212222222211122112221121221121212111212122211122111212111121221111111111111111111111111", "positions_angstrom": [[1.001, 0.464, 6.462], [0.616, 9.43, 10.504], [0.733, 9.462, 5.835], [10.414, 1.648, 6.121], [2.741, 9.109, 12.097], [9.079, 9.995, 8.799], [3.467, 5.588, 7.674], [7.79, 6.24, 5.474], [2.524, 7.428, 5.849], [0.857, 7.606, 7.787], [3.625, 1.691, 6.926], [9.263, 5.832, 6.057], [2.047, 9.056, 18.718], [4.225, 9.63, 11.891], [6.81, 1.695, 12.758], [7.588, 4.037, 12.433], [6.934, 6.529, 11.884], [1.061, 4.887, 8.024], [8.328, 2.81, 15.727], [0.24, 6.236, 8.417], [2.949, 3.075, 7.412], [9.174, 3.035, 8.154], [0.988, 7.881, 6.184], [7.941, 5.336, 11.54], [3.461, 2.865, 10.931], [4.939, 6.402, 5.526], [7.831, 2.153, 6.096], [0.432, 2.582, 11.298], [0.03, 6.444, 9.947], [4.55, 7.909, 7.606], [4.593, 1.946, 10.19], [6.599, 3.22, 8.154], [0.977, 0.293, 8.068], [2.572, 4.368, 8.287], [8.0, 2.529, 11.989], [0.061, 0.029, 9.404], [0.251, 5.854, 11.419], [7.4, 8.95, 10.643], [10.41, 6.859, 5.464], [5.333, 8.507, 12.268], [3.802, 6.824, 6.641], [7.805, 2.329, 10.38], [9.294, 2.764, 6.53], [7.986, 4.821, 9.965], [5.089, 1.95, 6.258], [6.321, 7.836, 11.183], [3.015, 4.027, 9.85], [7.906, 3.385, 9.131], [2.047, 2.242, 11.541], [3.947, 0.714, 8.159], [4.48, 0.492, 12.736], [9.305, 6.053, 7.681], [0.071, 1.524, 10.1], [6.349, 5.993, 7.636], [0.338, 4.181, 14.276], [5.21, 1.908, 13.002], [7.565, 9.588, 9.13], [6.233, 4.165, 5.699], [1.136, 7.087, 12.032], [6.339, 5.727, 6.029], [6.504, 0.295, 8.904], [4.956, 0.592, 9.376], [1.169, 8.758, 11.932], [2.498, 0.951, 6.014], [7.126, 8.416, 8.111], [6.422, 2.822, 6.567], [9.533, 4.225, 5.804], [9.328, 5.896, 12.15], [5.559, 7.215, 9.897], [4.401, 3.135, 12.27], [4.481, 9.878, 10.312], [5.906, 7.376, 8.341], [1.926, 2.732, 20.415], [8.941, 2.849, 20.311], [9.605, 2.305, 12.283], [8.869, 7.018, 24.107], [5.357, 7.99, 20.429], [1.865, 8.272, 22.523], [3.634, 1.603, 20.785], [1.868, 0.297, 22.717], [3.618, 9.684, 23.006], [5.368, 8.272, 22.525], [7.069, 5.469, 19.318], [0.121, 5.868, 24.53], [3.618, 3.061, 24.478], [8.868, 5.545, 22.721], [0.118, 8.308, 24.479], [5.366, 3.022, 22.521], [7.114, 3.06, 24.477], [7.117, 8.31, 24.482], [3.619, 0.621, 24.531], [0.224, 9.369, 20.808], [1.883, 6.487, 18.995], [2.052, 8.739, 15.586], [3.618, 4.433, 23.006], [0.118, 9.683, 23.009], [8.838, 4.426, 18.912], [0.379, 9.446, 13.154], [0.119, 3.06, 24.476], [7.117, 0.621, 24.536], [1.868, 3.023, 22.521], [5.456, 6.632, 18.915], [9.118, 9.108, 15.471], [3.619, 5.87, 24.534], [3.625, 6.866, 20.624], [8.867, 8.272, 22.525], [5.37, 0.297, 22.717], [0.312, 5.172, 18.887], [5.245, 9.333, 18.898], [5.367, 5.547, 22.718], [0.081, 10.396, 17.135], [7.118, 9.683, 23.011], [3.545, 9.384, 20.9], [1.87, 7.017, 24.105], [5.368, 2.777, 20.376], [7.13, 4.124, 20.886], [8.929, 1.161, 16.641], [8.867, 0.296, 22.722], [6.999, 9.413, 20.852], [5.369, 1.768, 24.105], [0.216, 1.336, 15.069], [8.868, 1.768, 24.106], [5.367, 7.018, 24.107], [7.116, 5.871, 24.531], [3.668, 4.138, 20.84], [3.63, 0.159, 19.337], [5.448, 4.153, 18.886], [0.119, 0.62, 24.532], [1.869, 1.77, 24.104], [0.167, 6.801, 17.154], [8.807, 9.644, 19.075], [1.793, 7.903, 20.463], [7.116, 4.434, 23.006], [0.098, 1.642, 20.647], [0.119, 4.434, 23.006], [8.247, 7.094, 18.526], [7.26, 1.672, 20.305], [0.199, 4.172, 20.744], [8.801, 8.091, 20.383], [1.871, 5.548, 22.715], [0.166, 0.192, 19.139], [3.614, 8.311, 24.476], [8.867, 3.022, 22.523], [3.747, 5.465, 19.052], [6.899, 0.092, 19.056], [4.883, 8.041, 14.985], [0.542, 4.236, 11.179], [1.952, 1.224, 18.916], [3.091, 1.709, 15.859], [0.495, 9.814, 15.112], [7.264, 0.34, 17.125], [5.2, 1.349, 18.877], [4.938, 2.181, 14.648], [10.405, 6.849, 20.282], [2.069, 7.587, 17.167], [8.23, 6.028, 15.703], [3.479, 6.244, 17.124], [0.258, 3.955, 16.934], [8.863, 7.616, 16.722], [2.027, 4.024, 18.86], [7.164, 6.845, 20.794], [6.581, 8.085, 16.555], [1.334, 2.966, 15.514], [9.321, 4.457, 15.512], [5.73, 8.047, 15.754], [3.763, 2.509, 15.117], [9.332, 1.752, 18.501], [3.214, 3.625, 14.812]]}, "structure_after_r2SCAN": {"cell_angstrom": [10.5, 10.5, 30.0], "elements": "Si O O O O O O O O O Si Si O Si O O O O O Si O O Si Si Si O O Si O O O O O Si Si Si Si O O O Si O Si O O Si O Si O O O O O O O Si Si O O Si O Si Si O O Si O O O O O Si Hf Hf O Hf Hf O O O Hf O Hf O O O O O O O O O O O Hf Hf O O O O O O O O O O O Hf O O O Hf O Hf Hf O Hf O O Hf O Hf Hf O O Hf O O Hf O O Hf Hf O Hf O O O Hf O Hf O O Hf Sn O O O O Sn O O O O Sn O O O Sn O O O Sn Sn C C O O", "tags": "010010000000111110100001100110100011110101010110101010110010011000011110111212122212222222211122112221121221121212111212122211122111212111121221111111111111111111111111", "positions_angstrom": [[1.001, 0.464, 6.462], [0.682, 9.323, 10.376], [0.733, 9.462, 5.835], [10.414, 1.648, 6.121], [2.76, 9.041, 12.041], [9.079, 9.995, 8.799], [3.467, 5.588, 7.674], [7.79, 6.24, 5.474], [2.524, 7.428, 5.849], [0.857, 7.606, 7.787], [3.625, 1.691, 6.926], [9.263, 5.832, 6.057], [2.001, 8.708, 18.374], [4.234, 9.594, 11.862], [6.806, 1.633, 12.689], [7.62, 3.996, 12.452], [6.983, 6.522, 11.891], [1.061, 4.887, 8.024], [8.263, 2.574, 15.34], [0.24, 6.236, 8.417], [2.949, 3.075, 7.412], [9.174, 3.035, 8.154], [0.988, 7.881, 6.184], [7.964, 5.306, 11.56], [3.474, 2.858, 10.927], [4.939, 6.402, 5.526], [7.831, 2.153, 6.096], [0.441, 2.535, 11.294], [-0.032, 6.419, 9.94], [4.55, 7.909, 7.606], [4.6, 1.936, 10.183], [6.599, 3.22, 8.154], [0.977, 0.293, 8.068], [2.572, 4.368, 8.287], [8.005, 2.484, 11.969], [0.073, -0.019, 9.387], [0.263, 5.787, 11.384], [7.419, 8.944, 10.638], [10.41, 6.859, 5.464], [5.359, 8.497, 12.259], [3.802, 6.824, 6.641], [7.811, 2.316, 10.36], [9.294, 2.764, 6.53], [7.988, 4.806, 9.983], [5.089, 1.95, 6.258], [6.357, 7.821, 11.186], [3.027, 4.024, 9.846], [7.906, 3.385, 9.131], [2.063, 2.235, 11.54], [3.947, 0.714, 8.159], [4.448, 0.466, 12.701], [9.305, 6.053, 7.681], [0.091, 1.446, 10.126], [6.349, 5.993, 7.636], [0.412, 3.98, 14.041], [5.219, 1.863, 12.971], [7.565, 9.588, 9.13], [6.233, 4.165, 5.699], [1.209, 6.99, 11.953], [6.339, 5.727, 6.029], [6.504, 0.295, 8.904], [4.958, 0.583, 9.37], [1.205, 8.66, 11.81], [2.498, 0.951, 6.014], [7.126, 8.416, 8.111], [6.422, 2.822, 6.567], [9.533, 4.225, 5.804], [9.368, 5.826, 12.174], [5.587, 7.199, 9.902], [4.43, 3.113, 12.256], [4.497, 9.854, 10.289], [5.906, 7.376, 8.341], [1.856, 2.395, 20.075], [8.853, 2.545, 19.997], [9.602, 2.253, 12.26], [8.802, 6.659, 23.766], [5.277, 7.646, 20.083], [1.798, 7.914, 22.181], [3.564, 1.255, 20.442], [1.802, -0.061, 22.376], [3.551, 9.326, 22.665], [5.301, 7.914, 22.183], [6.978, 5.136, 18.961], [0.054, 5.51, 24.189], [3.551, 2.703, 24.136], [8.801, 5.187, 22.38], [0.051, 7.949, 24.138], [5.3, 2.663, 22.18], [7.047, 2.702, 24.136], [7.051, 7.952, 24.141], [3.552, 0.262, 24.19], [0.163, 9.032, 20.471], [1.809, 6.144, 18.669], [1.971, 8.465, 15.316], [3.552, 4.074, 22.665], [0.051, 9.324, 22.668], [8.753, 4.134, 18.602], [0.335, 9.367, 12.95], [0.052, 2.701, 24.134], [7.05, 0.262, 24.194], [1.802, 2.664, 22.18], [5.365, 6.299, 18.558], [9.082, 8.774, 15.107], [3.552, 5.512, 24.192], [3.55, 6.517, 20.281], [8.8, 7.914, 22.183], [5.303, -0.062, 22.376], [0.23, 4.848, 18.569], [5.177, 8.991, 18.54], [5.3, 5.188, 22.377], [-0.047, 10.113, 16.843], [7.051, 9.324, 22.67], [3.482, 9.034, 20.55], [1.803, 6.659, 23.763], [5.298, 2.435, 20.034], [7.045, 3.785, 20.541], [8.874, 0.974, 16.353], [8.8, -0.062, 22.381], [6.92, 9.071, 20.502], [5.302, 1.409, 23.764], [0.261, 1.142, 14.87], [8.801, 1.41, 23.765], [5.301, 6.659, 23.766], [7.05, 5.513, 24.19], [3.587, 3.788, 20.485], [3.553, -0.177, 18.999], [5.375, 3.808, 18.544], [0.052, 0.262, 24.19], [1.802, 1.411, 23.763], [0.093, 6.508, 16.826], [8.729, 9.336, 18.754], [1.728, 7.566, 20.126], [7.05, 4.075, 22.665], [0.012, 1.311, 20.348], [0.052, 4.075, 22.664], [8.131, 6.805, 18.161], [7.197, 1.335, 19.951], [0.142, 3.838, 20.401], [8.715, 7.756, 20.042], [1.804, 5.189, 22.373], [0.073, -0.112, 18.863], [3.547, 7.953, 24.135], [8.8, 2.663, 22.181], [3.67, 5.118, 18.716], [6.819, -0.246, 18.709], [4.594, 7.685, 14.788], [0.521, 4.178, 11.094], [1.861, 0.879, 18.601], [3.104, 1.57, 15.775], [0.435, 9.591, 14.91], [7.235, 0.092, 16.8], [5.131, 1.008, 18.545], [4.977, 2.098, 14.618], [10.318, 6.531, 19.928], [1.998, 7.245, 16.84], [8.164, 5.758, 15.344], [3.363, 5.863, 16.775], [0.105, 3.7, 16.658], [8.801, 7.328, 16.381], [1.948, 3.669, 18.49], [7.087, 6.504, 20.438], [6.491, 7.837, 16.106], [1.328, 2.773, 15.359], [9.271, 4.211, 15.118], [5.544, 7.741, 15.433], [3.771, 2.379, 15.04], [9.282, 1.498, 18.2], [3.187, 3.459, 14.68]]}, "run_times": ["melt and quench of 2 cells with the learned potential PET-MAD, 64 runs (168 atoms): 2,251 to 5,944 s each on 4 vCPUs (AMD EPYC, Intel Xeon).", "r²SCAN relaxation, 119 runs (168 atoms): 182 to 920 s each on 16 vCPUs (AMD EPYC, Intel Xeon).", "HSE06 single point, 4 runs (168 atoms): 528 to 928 s each on 16 vCPUs (AMD EPYC, Intel Xeon)."]}